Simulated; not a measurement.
{"formula": "Ti5Nb5Mo2", "space_group": "C2/m", "property": "magnetic ground state among collinear orders", "method": {"name": "r²SCAN", "program": "dft", "known_error": "On metals with no moment on V to Ni or in an f shell in our tests, it told rightly whether a magnet has a net moment or is an antiferromagnet in 4 of 7, gave moments to 7 of 18 that have no magnetic order, and made weak magnets' moments several times too large. Its competing phases and elements may have used any of our builds. Put on one zero, their energies agreed within 0.13 meV per atom in nine of ten, but about one magnetic run in fifty ended in another state."}, "notes": ["The moments are spins alone, and a site's is that within a sphere whose radius is about 0.4 of its atom's shortest bond.", "A label such as Ti1 counts that element's sites, in the structure's order.", "r²SCAN can give a metal moments that are too large, or that the real one lacks, and can choose the wrong order."], "caution": "Some of these results are doubtful; see the notes after them.", "structure": {"cell": {"a": 9.716, "b": 4.606, "c": 9.843, "beta": 110.58}, "sites": [["Ti", "2a", 0, 0, 0], ["Ti", "4i", 0.0928, 0, 0.76], ["Ti", "4i", 0.1634, 0, 0.5037], ["Nb", "2d", 0, 0.5, 0.5], ["Nb", "4i", 0.249, 0, 0.2508], ["Nb", "4i", 0.4179, 0, 0.7662], ["Mo", "4i", 0.3289, 0, 0.005]], "relaxed_in": "r²SCAN", "starting_structure": "a calculated one from the Alexandria database"}, "values": {"magnetic_order": "antiferromagnetic", "kind_of_order_is_decided_in_this_method": true, "net_moment_μB_per_formula_unit": 0.0, "site_moments_μB": {"Ti1": [0.04, -0.04], "Ti2": [0.13, -0.13], "Ti3": [0.53, -0.53], "Nb2": [0.13, -0.13]}, "list_of_orders": [{"order": "parallel spins (0.4 μB on Ti)", "energy_meV_per_magnetic_atom": 0}, {"order": "the ground state's order (spins opposed in none of the Ti3–Ti3 pairs at 2.85 Å and all at 3.19 Å)", "energy_meV_per_magnetic_atom": 2.4}, {"order": "spins opposed in half of the Ti3–Ti3 pairs at 2.85 Å and all at 3.19 Å (0.3 μB on only 2/5 of the Ti)", "energy_meV_per_magnetic_atom": 15.3}]}, "ground_state": {"method": "r²SCAN", "program": "dft", "energy_above_hull_meV_per_atom": 48}, "notes_on_the_results": {"notes": ["By their coarse meshes of k-points, the list's energies can be several meV off.", "Spins are parallel out to 2.87 Å, and opposed in all of the Ti3–Ti3 pairs at 3.15 Å.", "This is the lowest state found from 31 collinear starts. The list's distances and energies, per magnetic atom, are from rougher runs with fewer k-points, on the structure relaxed from parallel spins. With the two compared states relaxed and with the full k-points, this state lies 4.8 meV per magnetic atom below parallel spins. The list leaves out further states, from +15.4 up. The atoms that count as magnetic here are 2/5 of the Ti."]}}